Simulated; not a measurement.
{"formula": "Ca2ZrMoO6", "space_group": "P2_1/c", "property": "effective masses", "method": {"name": "r²SCAN+U without spin–orbit coupling or phonons, as the bare bands' conductivity masses, averaged over each edge's carriers at 300 K", "program": "The DFT code and BoltzTraP2 26.3.1"}, "notes": ["A carrier's mass is the harmonic mean over directions.", "The distance to the next band is the least at one k-point, among the states within 0.1 eV of the edge.", "The masses are averaged over magnetic domains.", "The moments are held in their order, which a real crystal may have lost at 300 K. Another order, even of nearly the same energy, can halve or double a heavy mass.", "These masses can depend strongly on the U, and with the same U two codes differed by a quarter in one of our tests. Real carriers in such a crystal may hop as small polarons, which are left out.", "The remaining notes are on the crystal's structure and ground state.", "The gap in r²SCAN+U may be too narrow, but a U on Mo or W can also open a gap in a crystal that is really a metal.", "r²SCAN+U can choose the wrong magnetic order, or give one to a crystal that really has none."], "caution": "Some of these results are doubtful; see the notes after them.", "values": {"electron_mass_mₑ": 1.6, "electron_masses_by_direction_mₑ": {"at 2° from the normal to the ab plane": 1.2, "along b": 1.8, "at 2° from a": 1.9}, "electron_density_of_states_mass_mₑ": 2.9, "effective_density_of_conduction_states_at_300_K_per_cm3": 1.3e+20, "distance_to_the_next_conduction_band_of_its_spin_eV": 0.06, "hole_mass_mₑ": 6.7, "hole_masses_by_direction_mₑ": {"along b": 5.0, "at 17° from a": 5.3, "at 17° from the normal to the ab plane": 18}, "hole_density_of_states_mass_mₑ": 9.7, "effective_density_of_valence_states_at_300_K_per_cm3": 7.6e+20, "distance_to_the_next_valence_band_of_its_spin_eV": 0.0}, "structure": {"cell": {"a": 5.543, "b": 5.713, "c": 9.645, "beta": 125.28}, "sites": [["Ca", "4e", 0.2656, 0.0519, 0.7492], ["Zr", "2a", 0, 0, 0], ["Mo", "2d", 0.5, 0, 0.5], ["O", "4e", 0.1532, 0.0353, 0.2554], ["O", "4e", 0.2559, 0.7053, 0.0567], ["O", "4e", 0.3588, 0.2095, 0.0538]], "relaxed_in": "r²SCAN+U (U = 2.7 eV on Mo)", "starting_structure": "a calculated one from the Alexandria database"}, "ground_state": {"method": "r²SCAN+U", "program": "dft", "energy_above_hull_meV_per_atom": 8, "magnetic_order": "antiferromagnetic"}, "notes_on_the_results": {"notes": ["The magnetic cell is twice as large as the crystal's primitive cell. That folds the bands, so the next band can be the same one, brought from another wavevector."], "on_the_method": {"known_error": "We have no test on magnets or on bands as narrow as its holes', whose masses depend strongly on the functional and the U, and whose real carriers often hop as small polarons."}}, "run_times": {"this_property": ["r²SCAN+U single point with band energies, 5 runs (40 atoms, 96 k-points, spin-polarised): from 2.2 min (bands at 56 k-points) to 5.9 min (bands at 320 k-points) on 16 vCPUs (AMD EPYC), summing to 20 min.", "BoltzTraP2, band interpolation and Boltzmann transport (40 atoms, 12 bands, 577 irreducible k-points): 6 s on 4 vCPUs (AMD EPYC).", "Together these used 5.3 vCPU-hours."]}}